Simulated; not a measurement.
{"material": "amorphous SiO₂/largely crystalline HfO₂ with an oxide layer of 75% Sc and 25% Ag", "family": "dipole layers between amorphous silica and largely crystalline hafnia", "design": {"dopant": "Sc", "codopant": "Ag", "share": 25}, "added_cations_1e14_per_cm2": {"Ag": 1.81, "Sc": 5.44}, "method": "Learned potentials made this structure. NEP89 quenched the two films, and PET-MAD relaxed them, and then, with every mass set to 25 u, melted the middle of the stack at 5000 K, held it at 3200 K for 4.5 ps, cooled it to 1400 K in 9 ps and then to 100 K, and relaxed it. r²SCAN at 500 eV (PAW, Γ point, dipole correction) then relaxed it for up to 12 steps, towards 0.12 eV/Å. Atoms tagged 0 stayed where the potentials put them, and those tagged 2 moved as one body. The undoped stacks' and crystalline oxides' values were calculated beforehand in the DFT code, with the same PAW files. A threshold shift is the vacuum step of a blank, which is the same stack with a layer of HfO₂, less this stack's.", "check_against_measurements": "This method missed its check: for six elements, differences between mean shifts were 0.32 V off, where 0.25 was allowed and predicting no change gives 0.44. That supports a large change's direction, and not its size. The other quantities are unchecked. No measured shift was compared for Ag. Measured with Sc alone, in other stacks: −0.05 V for a whole film of its oxide, with fixed charge taken out (Adachi et al., ECS Transactions 11(4), 157, 2007).", "limits": "There is no silicon channel, gate metal or fixed charge, and the layer was put at the interface by hand. The potentials have no explicit long-range electrostatics. PET-MAD's energies favour large dipoles more than r²SCAN's do, so it probably exaggerates differences between layers. The slab's free faces can set its gap. The melt's height is fixed by an assumed volume for each oxide, which the added thickness mostly repeats.", "note": "This is one small glass. Its step scatters from glass to glass by 0.6 to 1.2 V, depending on the layer, so only the mean of many is a prediction. A state's shares are as the DFT code divides it among the atoms, and another division would give other shares.", "zero_of_the_shifts": "The blank only adds HfO₂ to HfO₂, which should shift nothing, yet its vacuum step lies 0.26 ± 0.05 V from that of the stack with no layer, for an unknown cause. So the zero of these shifts is unsure by about that much, and those from the blank were mostly more negative than the measured ones.", "threshold_shift_of_all_cells_V": {"mean": -0.388, "standard_error": 0.074, "cells": 125, "mean_from_the_stack_with_no_layer": -0.122}, "r2SCAN": {"vacuum_step_hafnia_less_silica_eV": -0.841, "slab_gap_eV": 3.239, "highest_filled_state_shares": {"O": 0.89, "Si": 0.01, "Hf": 0.03, "Ag": 0.05, "Sc": 0.02}, "lowest_empty_state_shares": {"O": 0.4, "Si": 0.05, "Hf": 0.02, "Ag": 0.5, "Sc": 0.04}, "threshold_shift_V": -0.261, "largest_force_left_eV_per_angstrom": 0.095, "dopants": {"Ag": {"effective_coordination_number": 3.06, "oxygen_bond_angstrom": 2.281, "share_of_its_oxygens_on_Si": 0.83, "share_of_its_oxygens_on_Hf": 0.33}, "Sc": {"effective_coordination_number": 4.93, "oxygen_bond_angstrom": 2.065, "share_of_its_oxygens_on_Si": 0.36, "share_of_its_oxygens_on_Hf": 0.68}}, "Si_O_Si_bridges": 42, "oxygens_on_one_Si": 12, "O_O_bonds": 0}, "structure_from_the_learned_potentials": {"cell_angstrom": [10.5, 10.5, 29.0], "elements": "O Si O Si O O Si Si O Si O Si O O O O Si O O O O Si Si O O O Si O O O O O Si O O O O Si O O O O Si O O Si Si Si O O O Si O O Si O O O O O O Si Si O O O O O Si Si Si Si O O O O O Hf O Hf O Hf O O O O Hf O O O Hf O O O Hf Hf O O O O O Hf O O O Hf O O O O O Hf Hf Hf Hf Hf Hf O O Hf O O O O Hf Hf O Hf O O Hf O Hf O O O O Hf Hf Hf O O O O O O O O O Ag Sc O O Sc Sc Sc O Ag Sc O O Sc", "tags": "110001111000001110101000011001101010100010010100000011001001111111111100121211121111221212211211111221221222122112122122212212122222111122121211111111111111111111", "positions_angstrom": [[1.294, 4.654, 16.746], [6.448, 2.325, 11.319], [5.775, 4.204, 5.708], [0.482, 7.724, 6.351], [7.397, 4.171, 7.718], [3.255, 4.152, 10.24], [5.138, 10.48, 10.43], [4.125, 1.173, 16.409], [3.836, 7.651, 13.548], [7.151, 4.893, 6.271], [1.87, 5.605, 8.586], [2.647, 4.184, 8.597], [4.549, 8.046, 6.609], [10.038, 4.964, 7.582], [6.823, 2.505, 9.764], [7.574, 5.212, 10.037], [6.431, 6.343, 9.909], [0.224, 9.252, 5.807], [7.346, 7.747, 10.051], [6.677, 8.81, 7.722], [5.529, 1.009, 11.621], [1.114, 0.074, 6.259], [10.056, 5.0, 5.951], [2.691, 8.866, 8.512], [0.391, 0.531, 7.628], [8.717, 5.887, 12.207], [4.363, 4.674, 11.382], [0.072, 7.45, 7.927], [1.223, 1.496, 5.478], [10.149, 6.017, 10.056], [10.452, 1.312, 12.243], [8.544, 4.627, 5.447], [2.925, 9.725, 9.894], [0.797, 4.043, 5.471], [3.78, 5.103, 12.86], [3.434, 2.932, 5.762], [6.622, 10.185, 9.83], [5.918, 7.465, 7.24], [4.088, 4.281, 7.861], [10.306, 6.548, 5.469], [9.113, 9.38, 16.27], [8.363, 1.619, 7.812], [0.286, 5.98, 8.607], [9.615, 3.643, 10.747], [2.669, 10.062, 6.313], [4.128, 6.147, 14.09], [9.507, 0.617, 8.435], [7.537, 9.067, 9.068], [5.611, 6.534, 8.532], [2.092, 7.518, 6.299], [8.942, 9.605, 8.54], [4.738, 3.371, 6.665], [7.946, 2.118, 11.994], [9.672, 1.179, 9.926], [7.131, 2.637, 8.202], [1.788, 3.089, 7.724], [5.56, 5.958, 14.83], [5.706, 2.26, 7.435], [6.842, 6.506, 6.303], [7.162, 5.157, 17.593], [5.508, 3.555, 11.744], [9.433, 2.112, 11.215], [2.541, 5.63, 16.816], [5.236, 6.001, 10.942], [2.976, 6.065, 15.294], [3.875, 0.556, 9.507], [4.222, 9.152, 10.824], [1.589, 9.995, 10.793], [0.478, 10.161, 12.058], [9.005, 5.16, 10.822], [1.808, 2.898, 6.087], [3.081, 8.616, 6.947], [4.695, 2.295, 17.459], [2.054, 8.983, 23.549], [9.041, 0.322, 19.818], [5.554, 8.981, 23.545], [5.508, 0.007, 19.829], [0.287, 6.428, 19.294], [3.805, 8.386, 19.033], [3.805, 2.584, 23.111], [7.437, 2.847, 18.328], [3.84, 1.406, 19.365], [7.252, 0.082, 17.838], [6.398, 8.679, 16.23], [3.807, 4.053, 21.72], [7.307, 4.052, 21.729], [7.122, 1.306, 19.458], [2.063, 6.54, 23.494], [7.385, 8.472, 19.208], [0.304, 4.056, 21.733], [7.304, 2.579, 23.116], [5.686, 7.049, 17.985], [5.567, 5.389, 19.881], [9.054, 6.539, 23.501], [3.832, 6.424, 19.307], [0.436, 1.38, 19.397], [3.879, 0.013, 17.658], [8.137, 7.388, 14.428], [2.049, 5.546, 19.929], [2.058, 3.732, 23.541], [7.309, 1.327, 21.53], [6.978, 6.665, 16.004], [3.813, 6.581, 21.535], [0.297, 1.33, 21.535], [9.104, 7.091, 18.039], [5.557, 5.17, 22.017], [0.302, 9.302, 21.735], [7.308, 6.58, 21.538], [7.735, 2.247, 15.63], [3.803, 9.301, 21.728], [9.053, 3.73, 23.549], [8.7, 3.463, 16.87], [9.543, 5.684, 14.014], [3.806, 7.832, 23.122], [2.086, 9.174, 18.082], [0.304, 7.835, 23.129], [9.055, 5.171, 22.025], [2.172, 2.386, 18.804], [5.556, 1.287, 23.481], [7.305, 7.832, 23.125], [3.804, 1.326, 21.529], [0.44, 8.383, 19.173], [7.307, 9.299, 21.731], [5.556, 6.537, 23.495], [9.17, 9.214, 18.201], [0.303, 2.583, 23.119], [5.424, 2.593, 19.839], [5.556, 10.415, 22.012], [0.307, 6.582, 21.543], [9.053, 8.983, 23.553], [2.053, 10.419, 22.018], [5.552, 3.729, 23.542], [7.42, 6.446, 19.24], [2.183, 8.997, 16.163], [1.152, 9.808, 13.502], [9.106, 5.43, 19.93], [2.053, 1.291, 23.486], [9.053, 10.419, 22.019], [5.693, 9.056, 18.154], [2.058, 5.172, 22.019], [3.831, 5.071, 17.688], [9.051, 1.288, 23.492], [2.173, 0.084, 19.899], [2.051, 6.886, 17.796], [9.701, 9.208, 12.043], [8.585, 5.186, 15.685], [0.364, 7.184, 14.281], [10.223, 2.481, 15.802], [10.11, 2.829, 18.32], [7.509, 8.247, 12.368], [9.531, 8.947, 14.289], [8.403, 0.104, 14.096], [2.743, 1.682, 15.825], [9.243, 2.044, 14.166], [5.628, 3.894, 18.292], [2.046, 8.24, 14.422], [0.462, 0.061, 17.914], [4.851, 9.432, 14.159], [1.351, 2.681, 16.838], [5.275, 0.62, 15.423], [9.84, 3.822, 13.531], [7.321, 0.172, 15.754]]}, "structure_after_r2SCAN": {"cell_angstrom": [10.5, 10.5, 29.0], "elements": "O Si O Si O O Si Si O Si O Si O O O O Si O O O O Si Si O O O Si O O O O O Si O O O O Si O O O O Si O O Si Si Si O O O Si O O Si O O O O O O Si Si O O O O O Si Si Si Si O O O O O Hf O Hf O Hf O O O O Hf O O O Hf O O O Hf Hf O O O O O Hf O O O Hf O O O O O Hf Hf Hf Hf Hf Hf O O Hf O O O O Hf Hf O Hf O O Hf O Hf O O O O Hf Hf Hf O O O O O O O O O Ag Sc O O Sc Sc Sc O Ag Sc O O Sc", "tags": "110001111000001110101000011001101010100010010100000011001001111111111100121211121111221212211211111221221222122112122122212212122222111122121211111111111111111111", "positions_angstrom": [[1.516, 4.476, 16.738], [6.491, 2.291, 11.313], [5.775, 4.204, 5.708], [0.482, 7.724, 6.351], [7.397, 4.171, 7.718], [3.257, 4.113, 10.223], [5.162, 10.476, 10.429], [4.353, 0.978, 16.308], [4.01, 7.513, 13.478], [7.151, 4.893, 6.271], [1.87, 5.605, 8.586], [2.647, 4.184, 8.597], [4.549, 8.046, 6.609], [10.038, 4.964, 7.582], [6.834, 2.486, 9.755], [7.581, 5.219, 9.99], [6.431, 6.34, 9.906], [0.224, 9.252, 5.807], [7.331, 7.752, 10.053], [6.677, 8.81, 7.722], [5.556, 0.989, 11.626], [1.114, 0.074, 6.259], [10.056, 5.0, 5.951], [2.691, 8.866, 8.512], [0.391, 0.531, 7.628], [8.711, 5.795, 12.186], [4.388, 4.614, 11.351], [0.072, 7.45, 7.927], [1.223, 1.496, 5.478], [10.153, 6.007, 10.057], [10.515, 1.247, 12.202], [8.544, 4.627, 5.447], [2.964, 9.725, 9.876], [0.797, 4.043, 5.471], [3.81, 4.991, 12.834], [3.434, 2.932, 5.762], [6.638, 10.195, 9.817], [5.918, 7.465, 7.24], [4.088, 4.281, 7.861], [10.306, 6.548, 5.469], [9.315, 9.209, 16.177], [8.363, 1.619, 7.812], [0.286, 5.98, 8.607], [9.601, 3.608, 10.639], [2.669, 10.062, 6.313], [4.278, 6.01, 14.036], [9.507, 0.617, 8.435], [7.537, 9.067, 9.068], [5.611, 6.534, 8.532], [2.092, 7.518, 6.299], [8.942, 9.605, 8.54], [4.738, 3.371, 6.665], [7.989, 2.069, 11.972], [9.703, 1.163, 9.921], [7.131, 2.637, 8.202], [1.788, 3.089, 7.724], [5.726, 5.796, 14.731], [5.706, 2.26, 7.435], [6.842, 6.506, 6.303], [7.414, 4.93, 17.502], [5.557, 3.528, 11.716], [9.486, 2.103, 11.214], [2.77, 5.449, 16.754], [5.241, 5.96, 10.926], [3.145, 5.928, 15.238], [3.912, 0.554, 9.494], [4.252, 9.14, 10.8], [1.632, 9.996, 10.754], [0.517, 10.096, 12.005], [9.002, 5.121, 10.779], [1.808, 2.898, 6.087], [3.081, 8.616, 6.947], [4.944, 2.074, 17.368], [2.332, 8.749, 23.444], [9.308, 0.079, 19.716], [5.832, 8.747, 23.44], [5.762, -0.217, 19.724], [0.565, 6.209, 19.199], [4.075, 8.161, 18.921], [4.083, 2.349, 23.006], [7.708, 2.649, 18.292], [4.099, 1.176, 19.264], [7.488, -0.123, 17.748], [6.583, 8.508, 16.119], [4.085, 3.819, 21.616], [7.584, 3.818, 21.625], [7.386, 1.08, 19.367], [2.341, 6.306, 23.389], [7.636, 8.254, 19.111], [0.582, 3.822, 21.628], [7.582, 2.345, 23.011], [5.974, 6.838, 17.87], [5.836, 5.17, 19.773], [9.332, 6.305, 23.396], [4.104, 6.208, 19.218], [0.7, 1.133, 19.295], [4.131, -0.21, 17.531], [8.312, 7.24, 14.374], [2.322, 5.32, 19.825], [2.336, 3.498, 23.436], [7.586, 1.092, 21.425], [7.161, 6.479, 15.925], [4.09, 6.347, 21.43], [0.574, 1.096, 21.43], [9.344, 6.886, 17.925], [5.835, 4.936, 21.913], [0.58, 9.067, 21.631], [7.585, 6.345, 21.434], [7.948, 2.104, 15.613], [4.081, 9.067, 21.624], [9.33, 3.496, 23.444], [8.931, 3.314, 16.827], [9.692, 5.541, 13.909], [4.084, 7.598, 23.017], [2.335, 8.951, 17.972], [0.582, 7.6, 23.024], [9.332, 4.937, 21.92], [2.425, 2.146, 18.699], [5.833, 1.053, 23.376], [7.582, 7.597, 23.02], [4.081, 1.092, 21.425], [0.682, 8.162, 19.071], [7.584, 9.064, 21.626], [5.834, 6.303, 23.39], [9.414, 8.994, 18.1], [0.581, 2.349, 23.014], [5.678, 2.366, 19.749], [5.833, 10.181, 21.907], [0.584, 6.348, 21.439], [9.33, 8.748, 23.448], [2.331, 10.184, 21.913], [5.83, 3.495, 23.437], [7.695, 6.233, 19.143], [2.391, 8.794, 16.049], [1.204, 9.685, 13.432], [9.386, 5.2, 19.812], [2.33, 1.057, 23.381], [9.33, 10.185, 21.914], [5.939, 8.848, 18.055], [2.335, 4.938, 21.914], [4.086, 4.888, 17.574], [9.328, 1.054, 23.387], [2.441, -0.156, 19.786], [2.302, 6.706, 17.729], [9.757, 9.128, 11.93], [8.777, 5.014, 15.574], [0.528, 7.033, 14.138], [10.451, 2.414, 15.676], [10.364, 2.574, 18.221], [7.602, 8.176, 12.385], [9.704, 8.8, 14.215], [8.609, -0.004, 14.038], [2.965, 1.486, 15.737], [9.403, 1.94, 14.11], [5.89, 3.663, 18.208], [2.198, 8.109, 14.29], [0.716, -0.167, 17.798], [5.09, 9.222, 14.113], [1.57, 2.483, 16.752], [5.498, 0.46, 15.298], [9.939, 3.691, 13.323], [7.526, 0.02, 15.682]]}, "run_times": ["melt and quench of 2 cells with the learned potential PET-MAD, 64 runs (162 atoms): 1,986 to 4,595 s each on 4 vCPUs (AMD EPYC, Intel Xeon).", "r²SCAN relaxation, 125 runs (162 atoms): 136 to 668 s each on 16 vCPUs (AMD EPYC, Intel Xeon).", "HSE06 single point, 4 runs (162 atoms): 524 to 683 s each on 16 vCPUs (AMD EPYC)."]}